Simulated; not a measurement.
{"formula": "ScPd", "space_group": "Pm-3m", "property": "surface energy and work function", "of": {"face": "(1 1 0)", "termination": "ScPd, with ScPd at 2.33 Å beneath it as cut"}, "method": {"name": "r²SCAN on a slab", "program": "dft", "known_error": "In our r²SCAN tests, work functions were 0.2 eV too low on average and up to 0.7 (37 faces of 16 crystals), and five elements' mean surface energies within 21% of measurement; compounds' are untested."}, "notes": ["The surface stress is rough: in our test on one face of a metal, it went from 0.8 to 1.9 N/m with the mesh and the thickness.", "The cut breaks 26.1 Sc–Pd (2.85 Å), 13.0 Pd–Pd (3.29 Å) and 13.0 Sc–Sc (3.29 Å) bonds per nm², for the two new faces together.", "The slab is bare and stoichiometric. A learned potential (PET-OMat) chose its cut and starting positions, from which r²SCAN relaxed it. A reconstruction may have been missed, and no other thickness was tried."], "caution": "The crystal's structure or ground state is in some doubt; see the notes after the results.", "values": {"surface_energy_J_per_m2": 1.28, "work_function_eV": 3.61, "tensile_surface_stress_averaged_over_directions_N_per_m": 1.6, "outer_atoms_move_out_from_slab_middle_A": {"Pd": -0.23, "Sc": 0.02}}, "structure": {"cell": {"a": 3.294}, "sites": [["Sc", "1a", 0, 0, 0], ["Pd", "1b", 0.5, 0.5, 0.5]], "relaxed_in": "r²SCAN", "starting_structure": "a measured one from the Crystallography Open Database", "slab": {"atoms": 14, "thickness_A": 16.3, "surface_cell": {"a": 3.29, "b": 4.66, "gamma": 90.0}}}, "ground_state": {"method": "r²SCAN", "program": "dft", "energy_above_hull_meV_per_atom": 0, "magnetic_order": "none"}, "notes_on_the_results": {"notes": ["The remaining notes are on the crystal's structure and ground state.", "Learned potentials relaxed some other structures of this formula and put them higher, and DFT didn't calculate them, so one may still be lower."]}, "run_times": {"this_property": ["The learned potential PET-OMat, first guess at the structure, which DFT may not use (2 atoms): 8 s on 4 vCPUs (AMD EPYC).", "The learned potential PET-OMat, screening and relaxations of candidate slabs, 3 runs (at most 112 atoms): from 18 s (1 face) to 31 s (7 faces) on 16 vCPUs, summing to 70 s.", "r²SCAN relaxation in a fixed cell (14 atoms, 88 k-points, cell with vacuum, 4 steps): 61 s on 4 vCPUs (Intel Xeon).", "r²SCAN single point, 3 runs: from 21 s (2 atoms, 5,712 k-points) to 69 s (14 atoms, 204 k-points, cell with vacuum) on 4 vCPUs (Intel Xeon 6975P-C), summing to 2.1 min.", "r²SCAN relaxation in a fixed cell, 4 runs (cell with vacuum, 4 steps): from 10 s (10 atoms, 121 k-points) to 31 s (32 atoms, 40 k-points) on 16 vCPUs, summing to 81 s.", "r²SCAN single point, 4 runs: from 13 s (2 atoms, 5,780 k-points) to 46 s (10 atoms, 289 k-points, cell with vacuum) on 4 vCPUs (Intel Xeon), summing to 1.8 min.", "r²SCAN single point, 3 runs (cell with vacuum): from 9 s (16 atoms, 144 k-points) to 49 s (32 atoms, 84 k-points) on 16 vCPUs (AMD EPYC), summing to 73 s.", "Together these used 80 vCPU-minutes.", "These runs were for 5 cuts of its faces together."]}}